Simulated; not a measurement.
{"formula": "SrGa2Te2Se2", "space_group": "Cccm", "property": "refractive index and optical absorption", "method": {"name": "r²SCAN+rVV10 by independent particles, moved to HSE06's gap, without excitons, local fields, phonons or spin–orbit coupling", "program": "dft", "known_error": "In our tests on 54 crystals with direct gaps over 1.2 eV, it missed the refractive index measured below the gap by 3% on average, while Abbe numbers were about a quarter too high, and absorption near the edge was often only half the measured."}, "notes": ["If p, d or f levels of Te form a band edge, spin–orbit coupling mixes them, which can brighten a weak or forbidden transition, though not one that parity forbids, and can shrink the spread between polarisations.", "The onsets share the error of HSE06's gap. In our tests on 150 semiconductors to which it gave 1 to 4 eV, HSE06 missed the measured gap by 0.3 eV on average, and was up to about 1 eV too narrow in ionic ones.", "Coordinates of k are in the reciprocal axes of the conventional cell.", "The remaining notes are on the crystal's structure and ground state.", "The gap in r²SCAN+rVV10 is typically 20 to 30% too narrow, by our tests."], "caution": "Some of these results are doubtful; see the notes after them.", "structure": {"cell": {"a": 6.536, "b": 11.247, "c": 11.407}, "sites": [["Sr", "4a", 0, 0, 0.25], ["Ga", "8l", 0.0121, 0.2629, 0], ["Te", "8k", 0.25, 0.25, 0.3258], ["Se", "8l", 0.228, 0.0843, 0]], "relaxed_in": "r²SCAN+rVV10", "starting_structure": "a calculated one, made by putting other elements into a structure from the Materials Project or the Crystallography Open Database and relaxing it with the learned potential PET-OMat"}, "values": {"refractive_index_at_long_wavelengths": 2.63, "electronic_permittivity": 6.91, "refractive_index_at_589_nm": 2.9, "refractive_index_at_589_nm_by_polarisation": {"along a": 3.08, "along b": 2.57, "along c": 3.02}, "birefringence_at_long_wavelengths": 0.374, "birefringence_at_589_nm": 0.508, "abbe_number": null, "onset_of_direct_absorption_at_1_per_μm_eV": 2.7, "onset_above_band_gap_eV": 0.9, "onset_of_direct_absorption_at_10_per_μm_eV": 2.79, "direct_absorption_at_589_nm_per_μm": 0.017, "efficiency_of_an_ideal_solar_cell_0.5_μm_thick_by_direct_absorption_percent": 6.4}, "ground_state": {"method": "r²SCAN+rVV10", "program": "dft", "energy_above_hull_meV_per_atom": 21, "magnetic_order": "none"}, "notes_on_the_results": {"notes": ["Every transition is moved up by 0.51 eV, which makes the least direct gap 1.89 eV, as in HSE06. The band gap in HSE06 is 1.80 eV, and without phonons nothing is absorbed between the two.", "The transition across r²SCAN+rVV10's least direct gap, at the zone-boundary point k = (0, 1, 0), is forbidden or nearly so: its Kane energy 2|p|²/m is under 0.01 eV. The first transition at that point whose mean Kane energy is 1 eV or more lies 1.27 eV higher.", "Direct absorption that is under 1 per μm, but can still matter in a thick piece, begins at the least direct gap of 1.89 eV.", "Some polarisation reaches 1 per μm at 2.64 eV, and at 2.88 eV all of them do, a spread of 0.24 eV. By axis, it is first reached at 2.86 eV along a, 2.88 eV along b and 2.64 eV along c.", "Up to 9 eV, the mean ε₂, smoothed by 0.1 eV, has peaks of 9.0 at 4.1 eV and 11 at 6.3 eV.", "Light of 589 nm lies above the direct gap, so the index there is the real part of a complex one, which we haven't tested and which can change fast with the wavelength. The mean index rises by 0.3222 from 656 to 486 nm, for an Abbe number of 5.9, which doesn't count, since the crystal absorbs at or near those wavelengths.", "Sunlight (AM1.5G) offers 19.7 mA/cm² above the band gap of 1.80 eV, of which a film 500 nm thick on a mirror, with no reflection at its front, absorbs 4.8 by direct transitions. With only the radiative loss of a perfect absorber with that gap, a film's efficiency would be 6.4%.", "Spin–orbit coupling, which is left out, narrows the band gap by 0.08 eV, but hardly changes the least direct one."]}, "run_times": {"this_property": ["HSE06 single point with band energies (14 atoms, 32 k-points, bands at 2 k-points): 30 s on 16 vCPUs (AMD EPYC).", "r²SCAN+rVV10 single point with independent-particle optics, 2 runs (14 atoms, 48 k-points): 53 s (1 k-point for the optics, 33 empty bands) and 12 min (84 empty bands, k·p interpolation between the k-points) on 4 vCPUs (AMD EPYC).", "Together these used 60 vCPU-minutes."]}}